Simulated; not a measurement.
{"fragment": "Ti(CH3CH(CH2)CH3)F3", "formula": "TiC4H9F3", "abbreviations": {"CH3CH(CH2)CH3": "isobutyl, C4H9"}, "face": "Al₃Ti(110)", "about": "Part of a network of reactions for the thermal atomic layer deposition of Al3Ti on itself. The slab was cut from the crystal at rev-vdW-DF2's lattice (a = 3.833, c = 8.610 Å), and is 8.1 Å thick, with its lowest 57% of atoms held and Al outermost. In rev-vdW-DF2 it had the lowest surface energy of 23 endings of 9 low-index faces that aren't polar, each in its smallest cell, at chemical potentials midway between those of the film's equilibria with its two neighbouring solids. In rev-vdW-DF2's tests of this slab with Cl, CO and an adatom, a finer k-mesh than the energies' moved an energy of adsorption by up to 0.03 eV (1.9%), a wider cell (where the site was the same) by 0.007 eV (0.5%), and more held layers by 0.07 eV (4.5%), where the percentages are of those energies' mean size.", "method": "Plane-wave PAW DFT. rev-vdW-DF2 made the structures and vibrations, from starts that learned potentials proposed, and r²SCAN+rVV10, optB88-vdW and RPBE are single points on those structures. optB88-vdW is close kin to rev-vdW-DF2, so their agreement shows little, and RPBE has no dispersion, so it binds large fragments too weakly. A star marks what is adsorbed. Each fragment is alone in its cell on a clean face, where a film that grows is crowded and rough. Energies are electronic, with no zero-point energy unless they say so. The slab is Al66Ti18, with its lowest 48 atoms held, in a cell of 1.40 nm² by 27.5 Å, with a dipole correction. Its k-mesh is 2×2 shifted for structures and 3×3 shifted for energies, which are extrapolated from a Gaussian smearing of 0.2 eV. Each energy had a search for lower electronic states. rev-vdW-DF2's also tested for a magnet, and the other methods have spin only where it found one. Free molecules and solids were relaxed in rev-vdW-DF2 too, in cells and meshes of their own, and each method has one cutoff for them and the slab. Atoms count as bonded within 1.22 times the sum of their covalent radii plus 0.1 Å, and hollows of different stacking aren't told apart. Wavenumbers are with the slab held still, so by the reduced mass the stretch of a bond to one of its atoms is too low, by up to about half where that atom is much the lighter.", "search": "The learned potential PET-MAD relaxed 112 starts, which were made by docking it at random sites. It then tried 96 changes to the lowest. Another learned potential relaxed 144 more starts. DFT relaxed 4 of the proposed structures.", "known_errors": ["Against 9 binding energies of H, O and small molecules on Ru, Rh and Ir, derived from measurements, the mean absolute error was 0.33 eV (29% of the mean size) in rev-vdW-DF2, 0.49 (43%) in r²SCAN+rVV10, 0.33 (29%) in optB88-vdW and 0.29 (25%) in RPBE. In rev-vdW-DF2, all of them were too strong. RPBE's error is mostly that of NH₃ and two alkanes, which it binds too weakly or not at all. In rev-vdW-DF2, 7 differences between them of over 0.2 eV (0.61 on average) were 25% off, and 100% had the right sign. So rev-vdW-DF2 missed our pass mark (0.2 eV and 25%, with differences under 50% off and 85% right in sign). Trends between faces are barely tested. No measured case had a halogen, a precursor or a large ligand, or was on Mo or a compound.", "In all 26 whole reactions that were checked against tabulated enthalpies (of metal halides, carbonyls and RuO₄), all four methods put the way from the gaseous precursor to the film too far uphill, by a mean 1.6 to 1.9 eV a molecule (47% to 57% of the mean size). Their spread doesn't show this error, and how it's shared among the steps is unknown.", "A random 75 early fragments were searched again, about three times as hard and from another seed. In rev-vdW-DF2 that found a state over 0.1 eV lower (3% of a mean formation energy) in 6 of them, by at most 0.8 eV. The larger ones among them had had about 50 to 65 starts on PET-MAD, where later ones have 112."], "first_starts_that_became_something_else_on_PET-MAD": {"Ti(CH3CH(CH2)CH3)F2* + F*": 1}, "formation_energy_eV": {"reaction": "Ti(solid) + 4 CH4(g) + 3 HF(g) → Ti(CH3CH(CH2)CH3)F3* + 5 H2(g)", "rev-vdW-DF2": -4.0, "r²SCAN+rVV10": -4.21, "optB88-vdW": -4.38, "RPBE": -1.95, "range": "2.43 eV, 67% of their mean size (0.38 eV without RPBE)", "signs": "agree"}, "in_rev-vdW-DF2": {"bonded": "Ti to 4 Al and 1 Ti; C to 1 Al; F to 1 Al (×3)", "bonds_to_the_slab_Å": {"Ti1–Ti(s)": [2.64], "Ti1–Al(s)": [2.76, 2.84, 2.88, 2.88], "C2–Al(s)": [2.19], "F15–Al(s)": [1.87], "F16–Al(s)": [1.86], "F17–Al(s)": [1.88]}, "own_bonds_Å": {"Ti1–C2": 2.34, "Ti1–H4": 2.1, "C2–C5": 1.55, "C5–C7": 1.53, "C5–C11": 1.53, "Ti1–F15": 2.01, "Ti1–F16": 2.02, "Ti1–F17": 1.99}, "bader_charge_e": -1.98, "bader_charges_e": {"Ti1": 1.26, "C2": -0.66, "C5": 0.07, "C7": 0.03, "C11": 0.02, "F15": -0.86, "F16": -0.86, "F17": -0.85}, "work_function_eV": {"clean": 4.3, "with_it": 4.18}, "d_band_centre_of_the_bonded_atoms_when_clean_eV": 1.23, "largest_move_of_a_slab_atom_Å": 0.14, "poses_and_their_eV_above_it_on_the_structures_mesh": [["Ti to 4 Al and 1 Ti; C to 1 Al; F to 1 Al (×3)", 0.0], ["Ti to 4 Al and 1 Ti; C to 1 Al; F to 1 Al (×3)", 0.05]], "structure_Å": "Ti1 0.00 0.00 1.35; C2 -1.53 -1.53 2.25; H3 -2.49 -0.98 2.26; H4 -0.89 -0.97 2.98; C5 -1.73 -2.92 2.91; H6 -2.34 -3.54 2.23; C7 -2.52 -2.76 4.22; H8 -3.49 -2.28 4.04; H9 -1.96 -2.15 4.94; H10 -2.70 -3.75 4.68; C11 -0.41 -3.65 3.15; H12 -0.59 -4.62 3.63; H13 0.13 -3.84 2.21; H14 0.26 -3.06 3.80; F15 -1.33 1.44 1.80; F16 1.31 1.48 1.82; F17 1.36 -1.38 1.81; Ti(s) 0.00 0.03 -1.29; Al(s) -1.39 -2.05 0.12; Al(s) 1.42 2.16 0.09; Al(s) 1.43 -2.10 0.07; Al(s) -1.42 2.16 0.08"}, "run_times": ["a search for a fragment's poses with the learned potential PET-MAD (101 atoms): 1,477 s on 16 vCPUs (Intel Xeon).", "relaxations with a learned potential, and not DFT (101 atoms): 38 s on one shared H100.", "rev-vdW-DF2 relaxation of a slab, 5 runs (84 to 101 atoms): 22 to 607 s each on 16 vCPUs (AMD EPYC, Intel Xeon).", "rev-vdW-DF2 single point on a slab, with a search for lower electronic states, 3 runs (84 to 101 atoms): 15 to 220 s each on 16 vCPUs (AMD EPYC).", "r²SCAN+rVV10 single point on a slab, with a search for lower electronic states, 2 runs (84 to 101 atoms): 85 to 184 s each on 16 vCPUs (AMD EPYC, Intel Xeon).", "optB88-vdW single point on a slab, with a search for lower electronic states, 2 runs (84 to 101 atoms): 29 to 82 s each on 16 vCPUs (AMD EPYC).", "RPBE single point on a slab, with a search for lower electronic states, 2 runs (84 to 101 atoms): 21 to 127 s each on 16 vCPUs (AMD EPYC, Intel Xeon).", "rev-vdW-DF2 force constants of an adsorbate by finite differences in the DFT code, 3 runs (101 atoms): 426 to 695 s each on 16 vCPUs (AMD EPYC, Intel Xeon)."]}